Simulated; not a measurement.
{"formula": "MnFeTe4", "space_group": "C2/m", "property": "relaxed structure and formation energy", "method": {"name": "r²SCAN+rVV10", "program": "dft", "known_error": "On layered crystals in our tests, it missed measured formation enthalpies by 0.08 eV per atom and volumes by 1.9% on average. Its competing phases and elements may have used any of our builds. Put on one zero, their energies agreed within 0.13 meV per atom in nine of ten, but about one magnetic run in fifty ended in another state."}, "notes": ["A learned potential took the relaxation's first steps, and DFT finished it. No distortion of lower symmetry was looked for, except any that an order of spins or orbitals brings, so the crystal may be unstable against one.", "The values with spin–orbit coupling rest on a further run, with no atom moved and the spins started along c. All the others leave it out.", "The hull is built from a list of measured and predicted phases of these elements, in the same method. Most of those were relaxed by a learned potential and then loosely by DFT, which in a few left the potential's cell as it was.", "In our tests the cohesive energies of 22 transition metals missed by 0.4 eV per atom on average, and a compound carries its elements' errors in proportion.", "The states at the Fermi level are averaged over about 0.1 eV.", "A label such as Te1 counts that element's sites, in the structure's order.", "Our list of phases has no other structure of this formula, so none was compared.", "r²SCAN+rVV10 can give a metal moments that are too large, or that the real one lacks, and can choose the wrong order."], "caution": "Some of these results are doubtful; see the notes after them.", "structure": {"cell": {"a": 13.564, "b": 3.895, "c": 6.679, "beta": 119.84}, "sites": [["Mn", "2a", 0, 0, 0], ["Fe", "2d", 0, 0.5, 0.5], ["Te", "4i", 0.1239, 0, 0.7841], ["Te", "4i", 0.3739, 0, 0.7004]], "relaxed_in": "r²SCAN+rVV10", "before_relaxation": {"source": "a calculated one from the Alexandria database", "space_group": "C2/m", "cell": {"a": 13.653, "b": 3.801, "c": 6.503, "beta": 118.2}, "sites": [["Mn", "2a", 0, 0, 0], ["Fe", "2d", 0, 0.5, 0.5], ["Te", "4i", 0.1201, 0, 0.7748], ["Te", "4i", 0.3758, 0, 0.7053]]}}, "values": {"formation_energy_eV_per_atom": -0.207, "energy_above_hull_meV_per_atom": 50, "cohesive_energy_eV_per_atom": 3.27, "band_gap_eV": 0.0, "states_at_fermi_level_per_eV_per_atom": 0.47, "unenhanced_sommerfeld_coefficient_mJ_per_K2_per_mol_of_atoms": 1.1, "density_g_per_cm3": 6.74, "volume_Å3_per_atom": 25.5, "magnetic_order": "ferrimagnetic", "kind_of_order_is_decided_in_this_method": false, "net_moment_μB_per_formula_unit": 3.27, "formation_energy_with_spin_orbit_eV_per_atom": -0.21, "band_gap_with_spin_orbit_eV": 0.0, "states_at_fermi_level_with_spin_orbit_per_eV_per_atom": 0.45, "dimensions_of_bonding": 2, "is_polar": false, "nearest_neighbours_Å": {"Fe–Te": 2.65, "Mn–Te": 2.7}, "neighbours": {"Mn": "6 Te at 2.70 Å [MnTe₆ octahedron, angles 86 to 94°]", "Fe": "6 Te at 2.65 Å [FeTe₆ octahedron, angles 86 to 94°]", "Te1": "2 Fe at 2.65 Å and 1 Mn at 2.70 Å", "Te2": "1 Fe at 2.65 Å and 2 Mn at 2.70 Å"}, "shortest_distances_of_other_pairs_Å": {"Mn–Fe": 3.87, "Mn–Mn": 3.89, "Fe–Fe": 3.89}, "lowest_mixture_of_other_formulas": [{"formula": "FeTe2", "space_group": "Pnnm", "share_of_atoms": 0.5, "formation_energy_eV_per_atom": -0.103, "structure_is_from": "the Materials Project"}, {"formula": "MnTe2", "space_group": "P-3m1", "share_of_atoms": 0.5, "formation_energy_eV_per_atom": -0.41, "structure_is_by_analogy": true}], "energy_above_that_mixture_meV_per_atom": 50}, "notes_on_the_results": {"notes": ["Through its 6 Te, Mn shares edges with 2 Mn and 4 Fe. Through its 6 Te, Fe shares edges with 4 Mn and 2 Fe.", "The strongest bonds, judged by their lengths, form layers, and the shortest contact between those is Te–Te at 3.65 Å.", "The formation energy is relative to antiferromagnetic δ-Mn (lower in r²SCAN+rVV10 than its usual form), ferromagnetic bcc Fe and trigonal Te.", "The MnTe₂ in the mixture lies 5 meV per atom below a measured form, which is in space group Pa-3 (COD 1011352).", "The magnetic order is undecided, since the lowest states are too close to rank with confidence.", "In its magnetic order, a distortion shifts atoms by up to 0.03 Å, which is averaged out in the structure that is given. Before that averaging, half of Fe has 6 Te (2 at 2.66 and 4 at 2.67 Å) and half has 6 Te (2 at 2.62, 2 at 2.64 and 2 at 2.65 Å)."]}, "run_times": {"relaxation_and_ground_state": ["The learned potential PET-OMat, first guess at the structure, which DFT may not use (6 atoms): 13 s on 4 vCPUs (AMD EPYC).", "r²SCAN+rVV10 single point (6 atoms, 60 k-points, spin-polarised): 17 s on 4 vCPUs (Intel Xeon).", "r²SCAN+rVV10 single point, 22 runs (spin-polarised): from 7 s (6 atoms, 225 k-points, light settings) to 2.1 min (12 atoms, 7×7×7 k-mesh) on 16 vCPUs, summing to 8.4 min.", "r²SCAN+rVV10 relaxation, 7 runs (spin-polarised): from 35 s (6 atoms, 288 k-points, 7 steps) to 4.5 min (24 atoms, 192 k-points, 5 steps) on 16 vCPUs, summing to 15 min.", "r²SCAN+rVV10 single point with band energies (12 atoms, 7×7×7 k-mesh, bands at 454 k-points, spin-polarised): 2.2 min on 16 vCPUs (AMD EPYC).", "r²SCAN+rVV10 single point with density of states (12 atoms, 4×4×4 k-mesh, 8×8×8 k-mesh for the density of states, spin-polarised): 71 s on 16 vCPUs (AMD EPYC).", "r²SCAN+rVV10+SOC single point with density of states (12 atoms, 4×4×4 k-mesh, 8×8×8 k-mesh for the density of states): 2.1 min on 16 vCPUs (AMD EPYC).", "Together these used 7.6 vCPU-hours."]}}